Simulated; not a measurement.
{"formula": "Fe3Si", "space_group": "Fm-3m", "property": "relaxed structure and ground state", "method": {"name": "LDA", "program": "dft", "in_general": "The crystal is relaxed with density functional theory in a plane-wave PAW code, using LDA, the local density approximation, with spin. DFT starts from a learned potential's guess (PET-MAD or PET-OMat) where that lies near the starting structure, and from the starting structure too where the guess goes far. A few collinear magnetic orders are tried wherever a moment survives, and the relaxation keeps the starting symmetry unless such an order lowers it. All this is at 0 K, for perfectly ordered crystals, without zero-point energy, spin–orbit coupling, a Hubbard U or long-range dispersion forces.", "caveats": ["Its PAW files were made for PBE, and in tests two programs' LDA formation energies typically differed by 0.01 eV per atom, and by 0.02 in oxides."]}, "values": {"volume_Å3_per_atom": 10.18, "density_g_per_cm3": 7.98, "formation_energy_eV_per_atom": -0.3, "band_gap_eV": 0.0, "magnetic_order": "ferromagnetic", "net_spin_moment_μB_per_formula_unit": 4.0, "largest_atomic_spin_moment_μB": 2.32}, "structure": {"cell": {"a": 5.461}, "sites": [["Fe", "4a", 0, 0, 0], ["Fe", "8c", 0.25, 0.25, 0.25], ["Si", "4b", 0.5, 0.5, 0.5]], "relaxed_in": "LDA", "starting_structure": "a measured one from the Crystallography Open Database", "before_relaxation": {"space_group": "Fm-3m", "cell": {"a": 5.662}, "sites": [["Fe", "4a", 0, 0, 0], ["Fe", "8c", 0.25, 0.25, 0.25], ["Si", "4b", 0.5, 0.5, 0.5]]}}, "measured": ["Measured at an unlisted temperature: a = 5.662 Å (Buschow et al., Journal of Magnetism and Magnetic Materials, 1983; COD 9015475). The relaxed volume is 10.3% smaller."], "notes_on_the_results": {"notes": ["Relaxed Fe₃Si: space group Fm-3m, 4 atoms in the primitive cell, 10.18 Å³ per atom, 7.98 g/cm³", "Neighbours: Fe1 has 8 Fe at 2.36 Å and 6 Si at 2.73 Å. Fe2 has 4 Si at 2.36 Å and 10 Fe (4 at 2.36 and 6 at 2.73 Å). Si has 14 Fe (8 at 2.36 and 6 at 2.73 Å). The shortest Si–Si distance is 3.86 Å.", "Formation energy: −0.300 eV per atom, from hcp Fe (space group P6_3/mmc; LDA puts this form 160 meV per atom lower than bcc Fe) and Si (space group Fd-3m).", "Magnetism: ferromagnetic, with a net moment of 4.00 μB per formula unit (μ₀M = 1.145 T). The moments within atomic spheres, whose radii are about 0.4 of each atom's shortest bond and so grow with it, are Fe1 2.32, Fe2 0.85 μB.", "This is the lowest state found from 14 collinear starts. On the structure relaxed from parallel spins, rougher runs with fewer k-points give the states these energies in meV per Fe, by the share of pairs that are opposed: parallel, 0; 1/4 of Fe1–Fe2 at 2.36 Å, half of Fe2–Fe2 at 2.73 Å and half of Fe1–Fe1 at 3.86 Å, +47; 1/4 of Fe1–Fe2 at 2.36 Å, 1/3 of Fe2–Fe2 at 2.73 Å and half of Fe1–Fe1 at 3.86 Å, +53. With each relaxed and with the full k-points, the best other state lies 46 meV per Fe higher. The list leaves out further states, from +81 up.", "Band gap (LDA): none, so it is a metal. The density of states at the Fermi level, averaged over about 0.1 eV, is 1.13 per eV per atom. Its spin polarisation is 52%, in favour of the majority spin."]}, "run_times": {"this_calculation": ["LDA single point, 18 runs: from 1 s (4 atoms, 9×9×9 k-mesh, light settings) to 43 s (8 atoms, 512 k-points, spin-polarised, light settings) on 4 vCPUs, summing to 3.3 min.", "LDA single point (16 atoms, 256 k-points, spin-polarised, light settings): 12 s on 16 vCPUs (AMD EPYC).", "LDA relaxation, 2 runs (4 atoms, spin-polarised, 4 steps): 7 s (1,024 k-points) and 20 s (17×17×17 k-mesh) on 4 vCPUs (AMD EPYC).", "LDA relaxation, 2 runs (8 atoms, 500 k-points, spin-polarised, 5 steps): 12 to 15 s each on 16 vCPUs.", "LDA single point with band energies (4 atoms, 17×17×17 k-mesh, bands at 177 k-points, spin-polarised): 21 s on 4 vCPUs (Intel Xeon).", "Together these used 27 vCPU-minutes."]}}